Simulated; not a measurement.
{"formula": "TiO2", "space_group": "Pbca", "property": "phonon spectrum", "method": {"name": "harmonic phonons by finite displacements in r²SCAN", "program": "The DFT code for the forces and phonopy 4.13 for the interpolation, with our own scripts for the force constants and sums", "known_error": "In our tests of r²SCAN on insulators without moments, the highest optical frequency at Γ, without any longitudinal shift, was typically 1.3% from the measured one (91 crystals) and the entropy at 298 K 1.2% (62), with nine in ten within about 6 and 4%, but one soft polar mode was 30% too low."}, "notes": ["The force constants are from frozen waves at 10 distinct wavevectors, on a superlattice that is at least 14 Å across.", "The LO–TO splitting is from Born charges and ε∞ found by perturbation theory with r²SCAN.", "The optical frequencies at Γ are without the shift of the longitudinal modes.", "The sums over the modes are given whether or not the crystal survives to each temperature, and leave out anharmonicity and thermal expansion.", "An instability between the calculated wavevectors could be missed, as could a weak one to a uniform strain.", "The Debye temperature is that of a Debye spectrum with the same mean frequency, and can lie far from the usual one, which rests on the sound waves.", "The dispersion's lines are in the reciprocal axes of the conventional cell, and run from Γ up to the wave that doubles the primitive cell. A point with * is interpolated, which is least sure for the lowest branches, and can make a real mode imaginary. At ζ = 0 the longitudinal modes have their shift for that direction.", "Wavevectors q are in the reciprocal axes of the conventional cell.", "The remaining notes are on the crystal's structure and ground state.", "The gap in r²SCAN is typically 20 to 30% too narrow, by our tests."], "values": {"has_imaginary_modes": false, "highest_frequency_cm-1": 872, "optical_frequencies_at_gamma_cm-1": [124, 124, 125, 154, 155, 157, 168, 171, 191, 191, 200, 215, 216, 217, 225, 242, 247, 248, 248, 280, 288, 292, 293, 296, 312, 321, 325, 329, 329, 330, 350, 356, 365, 378, 380, 382, 382, 392, 408, 408, 411, 415, 447, 451, 460, 462, 479, 486, 488, 490, 493, 507, 515, 525, 527, 531, 547, 557, 573, 595, 614, 639, 646, 666, 757, 807, 823, 833, 860], "highest_longitudinal_frequency_at_gamma_cm-1": 872, "frequencies_at_zone_boundary_cm-1": {"q = (0, 1/2, 0)": [79, 79, 85, 85, 143, 143, 149, 149, 168, 168, 186, 186, 192, 192, 209, 209, 213, 213, 240, 240, 251, 251, 264, 264, 309, 309, 309, 309, 340, 340, 345, 345, 352, 352, 365, 365, 373, 373, 404, 404, 411, 411, 416, 416, 442, 442, 453, 453, 466, 466, 477, 477, 502, 502, 524, 524, 540, 540, 540, 540, 596, 596, 626, 626, 643, 643, 787, 787, 818, 818, 863, 863], "q = (0, 0, 1/2)": [111, 111, 115, 115, 143, 143, 145, 145, 170, 170, 219, 219, 228, 228, 239, 239, 242, 242, 264, 264, 276, 276, 278, 278, 284, 284, 297, 297, 302, 302, 312, 312, 317, 317, 371, 371, 384, 384, 387, 387, 402, 402, 431, 431, 444, 444, 453, 453, 460, 460, 463, 463, 499, 499, 504, 504, 543, 543, 543, 543, 568, 568, 591, 591, 725, 725, 752, 752, 823, 823, 830, 830], "q = (0, 1/2, 1/2)": [112, 112, 112, 112, 140, 140, 140, 140, 205, 205, 205, 205, 234, 234, 234, 234, 246, 246, 246, 246, 258, 258, 258, 258, 300, 300, 300, 300, 312, 312, 312, 312, 348, 348, 348, 348, 389, 389, 389, 389, 413, 413, 413, 413, 444, 444, 444, 444, 471, 471, 471, 471, 505, 505, 505, 505, 539, 539, 539, 539, 573, 573, 573, 573, 738, 738, 738, 738, 827, 827, 827, 827], "q = (1/2, 0, 0)": [121, 121, 121, 121, 141, 141, 146, 146, 170, 170, 190, 190, 201, 201, 222, 222, 232, 232, 244, 244, 258, 258, 278, 278, 282, 282, 297, 297, 323, 323, 332, 332, 350, 350, 370, 370, 371, 371, 400, 400, 416, 416, 426, 426, 430, 430, 444, 444, 451, 451, 467, 467, 487, 487, 495, 495, 533, 533, 536, 536, 615, 615, 617, 617, 713, 713, 733, 733, 798, 798, 838, 838], "q = (1/2, 1/2, 0)": [122, 122, 122, 122, 150, 150, 150, 150, 166, 166, 166, 166, 203, 203, 203, 203, 240, 240, 240, 240, 273, 273, 273, 273, 300, 300, 300, 300, 325, 325, 325, 325, 347, 347, 347, 347, 391, 391, 391, 391, 417, 417, 417, 417, 436, 436, 436, 436, 470, 470, 470, 470, 497, 497, 497, 497, 525, 525, 525, 525, 614, 614, 614, 614, 722, 722, 722, 722, 820, 820, 820, 820], "q = (1/2, 0, 1/2)": [127, 127, 127, 127, 147, 147, 147, 147, 189, 189, 189, 189, 227, 227, 227, 227, 259, 259, 259, 259, 279, 279, 279, 279, 303, 303, 303, 303, 324, 324, 324, 324, 345, 345, 345, 345, 367, 367, 367, 367, 413, 413, 413, 413, 436, 436, 436, 436, 462, 462, 462, 462, 495, 495, 495, 495, 545, 545, 545, 545, 569, 569, 569, 569, 769, 769, 769, 769, 796, 796, 796, 796], "q = (1/2, 1/2, 1/2)": [129, 129, 129, 129, 155, 155, 155, 155, 191, 191, 191, 191, 240, 240, 240, 240, 242, 242, 242, 242, 275, 275, 275, 275, 309, 309, 309, 309, 312, 312, 312, 312, 344, 344, 344, 344, 381, 381, 381, 381, 408, 408, 408, 408, 430, 430, 430, 430, 469, 469, 469, 469, 496, 496, 496, 496, 546, 546, 546, 546, 564, 564, 564, 564, 778, 778, 778, 778, 788, 788, 788, 788]}, "dispersion_cm-1": {"(ζ, 0, 0)": {"ζ = 0": [0, 0, 0, 124, 124, 125, 154, 155, 157, 168, 171, 191, 191, 215, 216, 217, 221, 241, 247, 248, 248, 280, 288, 288, 292, 296, 303, 312, 321, 329, 329, 330, 350, 356, 365, 371, 378, 380, 382, 392, 408, 408, 411, 415, 447, 448, 451, 460, 462, 479, 486, 490, 493, 500, 507, 515, 525, 527, 547, 557, 573, 595, 614, 639, 646, 666, 757, 784, 807, 823, 833, 872], "ζ = 1/4*": [74, 75, 124, 136, 139, 143, 147, 155, 159, 162, 184, 184, 188, 212, 216, 224, 227, 228, 234, 248, 248, 249, 278, 279, 292, 297, 300, 313, 316, 322, 326, 329, 345, 362, 364, 373, 376, 389, 392, 406, 406, 407, 410, 432, 436, 440, 448, 459, 462, 466, 469, 480, 481, 493, 504, 508, 529, 531, 535, 541, 602, 607, 616, 629, 656, 690, 770, 770, 786, 817, 822, 861], "ζ = 1/2": [121, 121, 121, 121, 141, 141, 146, 146, 170, 170, 190, 190, 201, 201, 222, 222, 232, 232, 244, 244, 258, 258, 278, 278, 282, 282, 297, 297, 323, 323, 332, 332, 350, 350, 370, 370, 371, 371, 400, 400, 416, 416, 426, 426, 430, 430, 444, 444, 451, 451, 467, 467, 487, 487, 495, 495, 533, 533, 536, 536, 615, 615, 617, 617, 713, 713, 733, 733, 798, 798, 838, 838]}, "(0, ζ, 0)": {"ζ = 0": [0, 0, 0, 124, 124, 125, 154, 155, 157, 168, 171, 191, 194, 200, 215, 216, 225, 241, 247, 248, 248, 280, 288, 292, 293, 296, 312, 317, 321, 325, 329, 329, 350, 356, 365, 378, 380, 381, 382, 382, 392, 408, 411, 415, 447, 451, 454, 462, 479, 486, 488, 490, 493, 507, 510, 515, 527, 531, 547, 557, 573, 595, 614, 639, 646, 666, 757, 807, 814, 823, 860, 865], "ζ = 1/4*": [42, 45, 78, 106, 115, 136, 148, 158, 168, 172, 179, 186, 193, 202, 204, 213, 222, 243, 244, 245, 251, 253, 255, 280, 301, 310, 312, 322, 329, 330, 330, 348, 350, 360, 361, 363, 374, 380, 390, 398, 401, 411, 412, 417, 443, 450, 455, 456, 477, 477, 479, 482, 494, 510, 519, 520, 523, 534, 545, 561, 574, 601, 618, 635, 644, 655, 768, 802, 816, 821, 861, 864], "ζ = 1/2": [79, 79, 85, 85, 143, 143, 149, 149, 168, 168, 186, 186, 192, 192, 209, 209, 213, 213, 240, 240, 251, 251, 264, 264, 309, 309, 309, 309, 340, 340, 345, 345, 352, 352, 365, 365, 373, 373, 404, 404, 411, 411, 416, 416, 442, 442, 453, 453, 466, 466, 477, 477, 502, 502, 524, 524, 540, 540, 540, 540, 596, 596, 626, 626, 643, 643, 787, 787, 818, 818, 863, 863]}, "(0, 0, ζ)": {"ζ = 0": [0, 0, 0, 124, 124, 125, 154, 155, 157, 171, 172, 191, 191, 200, 215, 216, 217, 225, 247, 248, 248, 280, 288, 292, 293, 296, 312, 321, 325, 329, 329, 330, 350, 356, 362, 365, 378, 382, 382, 386, 392, 408, 408, 415, 447, 451, 460, 462, 477, 479, 486, 488, 493, 507, 515, 525, 527, 531, 547, 552, 557, 573, 614, 639, 646, 665, 757, 807, 823, 833, 837, 860], "ζ = 1/4*": [65, 76, 120, 123, 128, 134, 144, 154, 174, 185, 189, 204, 209, 209, 213, 223, 231, 234, 247, 248, 264, 267, 277, 282, 286, 298, 313, 315, 318, 319, 321, 331, 337, 339, 359, 359, 383, 385, 387, 387, 405, 408, 408, 420, 443, 448, 451, 460, 474, 479, 479, 484, 488, 489, 513, 528, 531, 534, 542, 553, 560, 571, 586, 616, 670, 716, 758, 782, 820, 832, 833, 842], "ζ = 1/2": [111, 111, 115, 115, 143, 143, 145, 145, 170, 170, 219, 219, 228, 228, 239, 239, 242, 242, 264, 264, 276, 276, 278, 278, 284, 284, 297, 297, 302, 302, 312, 312, 317, 317, 371, 371, 384, 384, 387, 387, 402, 402, 431, 431, 444, 444, 453, 453, 460, 460, 463, 463, 499, 499, 504, 504, 543, 543, 543, 543, 568, 568, 591, 591, 725, 725, 752, 752, 823, 823, 830, 830]}}, "density_of_states": {"bin_width_cm-1": 50, "percent_of_modes": [0, 1, 8, 7, 10, 10, 10, 9, 10, 10, 8, 4, 2, 1, 2, 4, 4, 0]}, "mean_frequency_cm-1": 391, "mean_frequency_by_element_cm-1": {"Ti": 294, "O": 440}, "debye_temperature_of_the_mean_frequency_K": 750, "widest_gap_cm-1": 0, "zero_point_energy_meV_per_atom": 72.7, "vibrational_free_energy_meV_per_atom": {"50 K": 73, "100 K": 72, "200 K": 65, "298 K": 52, "600 K": -23, "1000 K": -178}, "vibrational_entropy_J_per_K_mol_atoms": {"50 K": 0.5, "100 K": 2.8, "200 K": 9.7, "298 K": 16.2, "600 K": 30.9, "1000 K": 42.9}, "isochoric_heat_capacity_J_per_K_mol_atoms": {"50 K": 1.5, "100 K": 6.0, "200 K": 14.0, "298 K": 18.4, "600 K": 22.9, "1000 K": 24.2}, "isochoric_specific_heat_at_298_K_J_per_g_K": 0.691, "mean_on_site_force_constant_N_per_m": {"Ti": 319, "O": 214}, "rms_displacement_along_one_axis_at_298_K_Å": {"Ti": 0.068, "O": 0.073}, "rms_displacement_along_one_axis_at_0_K_Å": {"Ti": 0.04, "O": 0.054}, "rms_displacement_by_axis_at_298_K_Å": {"Ti": {"a": 0.066, "b": 0.069, "c": 0.068}, "O": {"a": 0.071, "b": 0.074, "c": 0.075}}}, "measured": ["Measured on TiO2 (P42/mnm): Debye temperature 781 K (from elastic constants, from Voigt-Reuss-Hill speeds of measured elastic constants).", "Measured on TiO2 (rutile, P42/mnm): Debye temperature 726 K (derived from elastic constants).", "Measured on TiO2 (rutile, P42/mnm): Debye temperature 780 K (low-temperature limit).", "Measured: heat capacity 53.7 J/(mol K), or 17.9 J/(K·mol of atoms) (brookite, 292 to 322 K).", "Measured: heat capacity 53.7 J/(mol K) (brookite, 292 to 322 K).", "Measured on TiO2 (rutile, P42/mnm): highest zone-centre phonon 826 cm⁻¹ (single crystal, B2g mode).", "Measured on TiO2 (rutile, P42/mnm): highest zone-centre phonon 24.78 THz (B2g mode, Raman scattering).", "Measured on TiO2 (rutile, P42/mnm): highest zone-centre phonon 826 cm⁻¹ (Raman).", "Measured: standard entropy 52.62 J/(mol K) (298.15 K, PPMS calorimetry).", "Measured: standard entropy 52.59 J/(mol K) (brookite, 298 K, quoted experimental value)."], "structure": {"cell": {"a": 5.135, "b": 9.189, "c": 5.454}, "sites": [["Ti", "8c", 0.1382, 0.129, 0.0944], ["O", "8c", 0.0353, 0.7302, 0.11], ["O", "8c", 0.1829, 0.5103, 0.3511]], "relaxed_in": "r²SCAN", "starting_structure": "a measured one from the Crystallography Open Database"}, "ground_state": {"method": "r²SCAN", "program": "dft", "energy_above_hull_meV_per_atom": 0, "magnetic_order": "none"}, "notes_on_the_results": {"notes": ["The zone's boundary is listed only where a wave doubles the cell. The softest mode there has 70% of its kinetic energy on Ti and 30% on O, and moves the atoms mostly along c. Ti moves furthest.", "The spectrum has no gap wider than 6 cm⁻¹."]}, "run_times": {"this_property": ["r²SCAN single point (24 atoms, 64 k-points): 18 s on 4 vCPUs (AMD EPYC).", "r²SCAN single point, 81 runs: from 9 s (24 atoms, 64 k-points) to 72 s (48 atoms, 32 k-points) on 16 vCPUs, summing to 29 min.", "r²SCAN single point, 36 runs (96 atoms, 16 k-points): 44 to 67 s each on 16 vCPUs, summing to 31 min.", "r²SCAN DFPT permittivity and Born charges with their ground state (24 atoms, 72 k-points, further k-points of its own for the field's response): 14 s on 16 vCPUs (AMD EPYC).", "phonopy, phonon spectrum and thermal properties from given force constants (24 atoms): 9 s on 4 vCPUs (Intel Xeon).", "phonopy, phonon density of states from given force constants (24 atoms): 2 s on 4 vCPUs (Intel Xeon).", "phonopy, phonon dispersion from given force constants (24 atoms): 2 s on 4 vCPUs (AMD EPYC).", "Together these used 16 vCPU-hours."]}}